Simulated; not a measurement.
{"formula": "Na4Y3BiO8", "space_group": "R-3m", "property": "relaxed structure and formation energy", "method": {"name": "r²SCAN", "program": "dft", "known_error": "On oxides and halides in our tests, it missed measured formation enthalpies by 0.07 eV per atom and volumes by 1% on average. Its competing phases and elements may have used any of our builds. Put on one zero, their energies agreed within 0.13 meV per atom in nine of ten, but about one magnetic run in fifty ended in another state."}, "notes": ["A learned potential took the relaxation's first steps, and DFT finished it. No distortion of lower symmetry was looked for, except any that an order of spins or orbitals brings, so the crystal may be unstable against one.", "The values with spin–orbit coupling rest on a further run, with no atom moved. All the others leave it out. In our tests on four compounds of Pb, formation energies lay 0.12 eV per atom below measured enthalpies on average without the coupling, and 0.03 below with it.", "The hull is built from a list of measured and predicted phases of these elements, in the same method. Most of those were relaxed by a learned potential and then loosely by DFT, which in a few left the potential's cell as it was.", "In our tests the cohesive energies of 22 transition metals missed by 0.4 eV per atom on average, and a compound carries its elements' errors in proportion.", "Without spin–orbit coupling, which lowers free atoms of Tl, Pb, Bi and Po, the cohesive energy is too high.", "A label such as Na1 counts that element's sites, in the structure's order.", "The formation energy is relative to bcc Na, hcp Y (ferromagnetic in r²SCAN, unlike the real metal; the moments lower that metal by about 40 meV per Y atom), rhombohedral Bi and O₂ molecules.", "Our list of phases has no other structure of this formula, so none was compared.", "With spin–orbit coupling a gap in r²SCAN is usually too narrow, so it needn't be nearer the real one than the gap without."], "caution": "Some of these results are doubtful; see the notes after them.", "structure": {"cell": {"a": 6.864, "c": 16.566}, "sites": [["Na", "3a", 0, 0, 0], ["Na", "9e", 0.5, 0, 0], ["Y", "9d", 0.5, 0, 0.5], ["Bi", "3b", 0, 0, 0.5], ["O", "6c", 0, 0, 0.2371], ["O", "18h", 0.1608, 0.8392, 0.0937]], "relaxed_in": "r²SCAN", "before_relaxation": {"source": "a calculated one from the Alexandria database", "space_group": "R-3m", "cell": {"a": 6.924, "c": 16.86}, "sites": [["Na", "3a", 0, 0, 0], ["Na", "9e", 0.5, 0, 0], ["Y", "9d", 0.5, 0, 0.5], ["Bi", "3b", 0, 0, 0.5], ["O", "6c", 0, 0, 0.2365], ["O", "18h", 0.161, 0.839, 0.0942]]}}, "values": {"formation_energy_eV_per_atom": -2.63, "energy_above_hull_meV_per_atom": 29, "cohesive_energy_eV_per_atom": 5.24, "band_gap_eV": 3.63, "density_g_per_cm3": 5.13, "volume_Å3_per_atom": 14.08, "magnetic_order": "none", "formation_energy_with_spin_orbit_eV_per_atom": -2.601, "band_gap_with_spin_orbit_eV": 3.15, "dimensions_of_bonding": 3, "is_polar": false, "nearest_neighbours_Å": {"Y–O": 2.29, "Bi–O": 2.38, "Na–O": 2.46}, "neighbours": {"Na1": "6 O at 2.46 Å [NaO₆ octahedron, angles 84 to 96°]", "Na2": "6 O (2 at 2.54 and 4 at 2.55 Å) [NaO₆ octahedron, angles 85 to 95°]", "Y": "6 O (4 at 2.29 and 2 at 2.30 Å) [YO₆ octahedron, angles 83 to 97°]", "Bi": "6 O at 2.38 Å [BiO₆ octahedron, angles 83 to 97°]", "O1": "3 Y at 2.30 Å and 3 Na at 2.54 Å", "O2": "2 Y at 2.29 Å, 1 Bi at 2.38 Å and 3 Na (1 at 2.46 and 2 at 2.55 Å)"}, "shortest_distances_of_other_pairs_Å": {"Na–Y": 3.4, "Na–Bi": 3.4, "Na–Na": 3.43, "Y–Y": 3.43, "Y–Bi": 3.43}, "lowest_mixture_of_other_formulas": [{"formula": "NaYO2", "space_group": "C2/c", "share_of_atoms": 0.75, "formation_energy_eV_per_atom": -3.053, "structure_is_from": "the Materials Project"}, {"formula": "NaBiO2", "space_group": "C2/c", "share_of_atoms": 0.25, "formation_energy_eV_per_atom": -1.479, "structure_is_from": "the Materials Project"}], "energy_above_that_mixture_meV_per_atom": 29}, "notes_on_the_results": {"notes": ["Through its 6 O, Na1 shares edges with 6 Na and 6 Y, and corners with 6 Bi. Through its 6 O, Na2 shares edges with 6 Na, 4 Y and 2 Bi, and corners with 6 Y. Through its 6 O, Y shares edges with 6 Na, 4 Y and 2 Bi, and corners with 6 Na. Through its 6 O, Bi shares edges with 6 Na and 6 Y, and corners with 6 Na.", "No moments survive from a start with parallel spins.", "Whether the band gap is direct is left open, since the calculated cell is nearly 4 copies of a smaller one, whose bands it folds together.", "Without spin–orbit coupling, a wide gap in r²SCAN of an oxide of Bi is typically within about 10% of the measured edge of absorption."]}, "run_times": {"relaxation_and_ground_state": ["The learned potential PET-MAD, first guess at the structure, which DFT may not use (16 atoms): 11 s on 4 vCPUs (Intel Xeon).", "r²SCAN single point, 3 runs (16 atoms): from 6 s (3×3×3 k-mesh) to 29 s (6×6×6 k-mesh) on 4 vCPUs (Intel Xeon), summing to 47 s.", "r²SCAN relaxation (16 atoms, 50 k-points, 6 steps): 17 s on 4 vCPUs (Intel Xeon).", "r²SCAN single point with band energies, 3 runs (16 atoms, 50 k-points): from 10 s (bands at 15 k-points) to 15 s (bands at 33 k-points) on 4 vCPUs (Intel Xeon), summing to 36 s.", "r²SCAN+SOC single point with band energies, 2 runs (16 atoms, 3×3×3 k-mesh): 11 s (bands at 10 k-points) and 13 s (with a search for the band edges over many further k-points) on 16 vCPUs (Intel Xeon).", "Together these used 14 vCPU-minutes."]}}